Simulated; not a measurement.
{"formula": "V2O4.625Te0.375", "space_group": "Pmmn", "property": "random alloy", "of": {"alloy": "V2(O1-xTex)5", "x": 0.075}, "method": {"name": "r²SCAN+rVV10 on a special quasirandom cell of 56 atoms, at 0 K and without the entropy of mixing; the gap is HSE06's without spin–orbit coupling, from that cell's highest filled level to its lowest empty one", "program": "The DFT code, and icet 4.0 for the arrangement", "known_error": "We have no test on such magnets, and in our tests on 44 magnetic insulators of 3d metals HSE06 missed the measured gap by 0.7 eV on average."}, "notes": ["The gap is that of one small arrangement, whose outermost levels may lie on a few atoms, so it can differ in a larger cell.", "Without a U, r²SCAN's gap in a compound with moments on an open d shell can be several times too narrow, or missing.", "HSE06 can hold up the moments of an open d shell, and open a false gap in a compound that is really a metal, or make a real gap far too wide.", "r²SCAN+rVV10 can choose the wrong magnetic order for an end member, or give one to a crystal that really has none.", "Spin–orbit coupling is left out, which may narrow the gap.", "The cell holds only 3 Te atoms, so it is a rough stand-in for a random alloy.", "Te could take 3 kinds of site, and which it prefers wasn't sought.", "The formation energy is relative to bcc V, O₂ molecules and trigonal Te."], "caution": "Some of these results are doubtful; see the notes after them.", "values": {"band_gap_eV": 1.49, "mixing_energy_meV_per_atom": 29.9, "interaction_parameter_eV_per_shared_site": 0.604, "formation_energy_eV_per_atom": -2.287, "net_spin_moment_μB_per_atom": 0.0, "mean_sizes_of_spin_moments_in_atomic_spheres_μB": {"V": 0.27}, "density_g_per_cm3": 3.85, "volume_Å3_per_atom": 13.79, "volume_above_vegards_law_percent": 2.4, "mean_lengths_of_the_given_structures_bonds_Å": {"V–O": 1.84, "V–Te": 2.8}}, "structure": {"origin_choice": 2, "cell": {"a": 3.548, "b": 11.566, "c": 4.705}, "sites": [["V", "4e", 0.25, 0.0996, 0.0997], [{"O": 0.925, "Te": 0.075}, "2a", 0.25, 0.25, 0.9985], [{"O": 0.925, "Te": 0.075}, "4e", 0.25, 0.1009, 0.4484], [{"O": 0.925, "Te": 0.075}, "4e", 0.25, 0.5743, 1.0086]], "relaxed_in": "r²SCAN+rVV10", "starting_structure": "one between the relaxed V2O5 and V2Te5, both begun in the structure of V2O5, which is a measured one from the Crystallography Open Database"}, "ground_state": {"method": "r²SCAN+rVV10", "program": "dft", "energy_above_hull_meV_per_atom": 166}, "notes_on_the_results": {"notes": ["The cell didn't keep the structure that is given, since its atoms moved up to 1.3 Å from their sites, so its values are those of a distorted form.", "V2Te5 relaxes far from this structure, into space group Cmmm, and the mixing energy and Vegard's law are taken from that form.", "Among measured and predicted phases the hull is of VO2 (P4_2/mnm), VO(TeO3) (P2_1/c) and Te, and lies 136 meV per atom below those end members.", "The cell's spins were started in the antiferromagnetic order that was found for V2Te5. No other start was tried, so a lower state may exist, and a real alloy's spins may be disordered. The mixing energy is taken from each end member's own lowest state, which for V2O5 has no moments.", "The distances are means over each shared site's 1 or 2 or 3 nearest atoms in the structure that is given, and leave out any bond that the cell has formed since.", "The structure is the supercell's average, in V2O5's symmetry, and the atoms lie up to 1.28 Å from its sites. A learned potential took the relaxation's first steps, and DFT finished it."]}, "run_times": {"this_property": ["r²SCAN+rVV10 single point (14 atoms, 60 k-points, spin-polarised): 15 s on 4 vCPUs (Intel Xeon).", "r²SCAN+rVV10 relaxation, 2 runs (14 atoms): 7 s (224 k-points, 2 steps) and 9 s (60 k-points, 10 steps) on 16 vCPUs (AMD EPYC).", "r²SCAN+rVV10 relaxation (14 atoms, 48 k-points, 2 steps): 8 s on 4 vCPUs (Intel Xeon).", "r²SCAN+rVV10 single point with band energies (14 atoms, 48 k-points, bands at 97 k-points): 4 s on 16 vCPUs (AMD EPYC).", "r²SCAN+rVV10 single point with band energies, 2 runs (14 atoms, 48 k-points): 9 s (bands at 8 k-points) and 10 s (bands at 31 k-points) on 4 vCPUs.", "The learned potential PET-OMat, first guess at the structure, which DFT may not use (14 atoms): 10 s on 4 vCPUs (AMD EPYC).", "r²SCAN+rVV10 single point, 4 runs (14 atoms): from 17 s (16 k-points, spin-polarised) to 44 s (24 k-points, spin-polarised) on 4 vCPUs, summing to 1.8 min.", "r²SCAN+rVV10 single point, 39 runs (spin-polarised): from 6 s (14 atoms, 96 k-points, light settings) to 3.9 min (56 atoms, 32 k-points, light settings) on 16 vCPUs, summing to 24 min.", "r²SCAN+rVV10 relaxation, 14 runs (spin-polarised): from 12 s (14 atoms, 32 k-points, 2 steps) to 10 min (56 atoms, 60 k-points, 6 steps) on 16 vCPUs, summing to 31 min.", "r²SCAN+rVV10 single point with band energies, 3 runs (spin-polarised): from 4.7 min (56 atoms, 120 k-points, bands at 117 k-points) to 7.5 min (14 atoms, 196 k-points, bands at 120 k-points) on 16 vCPUs, summing to 19 min.", "The learned potential PET-OMat, relaxations of the shaken end members, with the choice of their supercell (56 atoms): 42 s on 4 vCPUs (AMD EPYC).", "icet and the learned potential PET-OMat, search for a special quasirandom structure, and its relaxation to start DFT from (56 atoms): 1.7 min on 4 vCPUs (AMD EPYC).", "r²SCAN+rVV10 relaxation, unconverged, 3 runs (56 atoms, 60 k-points, spin-polarised): from 5.2 min (7 steps) to 16 min (6 steps) on 16 vCPUs, summing to 32 min.", "HSE06 single point with band energies (56 atoms, 8 k-points, bands at 2 k-points, spin-polarised): 3.2 min on 32 vCPUs (Intel Xeon).", "Together these used 30 vCPU-hours.", "Its runs, timed or not, include those on its pure end members."]}}